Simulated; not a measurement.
{"formula": "Ge5Se4S", "space_group": "C2/m", "property": "a calculation that gave no result", "of": {"calculation": "the phonons' Boltzmann equation", "settings": {"functional": "r2SCAN", "temperature": 300, "grain": 100}}, "method": {"name": "the phonons' Boltzmann equation, for the crystal as relaxed in r²SCAN", "program": "dft"}, "caution": "Some of these results are doubtful; see the notes after them.", "structure": {"cell": {"a": 13.07, "b": 3.947, "c": 9.663, "beta": 119.5}, "sites": [["Ge", "2a", 0, 0, 0], ["Ge", "4i", 0.1965, 0, 0.7944], ["Ge", "4i", 0.4025, 0, 0.5953], ["Se", "4i", 0.1983, 0, 0.3027], ["Se", "4i", 0.3979, 0, 0.0983], ["S", "2c", 0, 0, 0.5]], "relaxed_in": "r²SCAN", "starting_structure": "a calculated one from the Alexandria database"}, "ground_state": {"method": "r²SCAN", "program": "dft", "energy_above_hull_meV_per_atom": 120, "magnetic_order": "none"}, "notes_on_the_results": {"notes": ["The conductivity isn't settled, since the fitted force constants miss the cubic forces by 26.1%, where the limit is 25%. That is a failure of the fit, which in a magnet or a metal can come of the electrons changing their state as the atoms move.", "The remaining notes are on the crystal's structure and ground state.", "The ground state's bands, in r²SCAN, touch or overlap only slightly, and that functional can close a real gap."]}, "run_times": {"this_calculation": ["Drawing of randomly displaced supercells: 1 s on 4 vCPUs (Intel Xeon).", "r²SCAN single point, 146 runs: from 14 s (30 atoms, 24 k-points) to 1.7 min (50 atoms, 18 k-points) on 16 vCPUs, summing to 85 min.", "phono3py, harmonic phonons, after a fit of force constants to given forces (10 atoms, 1,050 q-points): 46 s on 16 vCPUs (Intel Xeon).", "Together these used 23 vCPU-hours."]}}